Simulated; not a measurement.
{"formula": "Sr2CaAu6", "space_group": "P6/mmm", "property": "Bader charges", "method": {"name": "r²SCAN, with Bader's analysis of the density", "program": "our DFT code", "known_error": "In our tests on over 100 crystals, our DFT code's and VASP's mean charges of an element differed by 0.01 e in the median, and by about 0.3 e at most, in perchlorates, where our DFT code's match a calculation with all the electrons."}, "notes": ["A Bader charge is not an oxidation state: in a salt it's usually smaller, and in an alloy it also counts how the atoms share the space.", "Our own script averages the atoms' charges, and gives any maximum of the density on a bond between two like atoms of a non-metal or metalloid to those atoms.", "Electrons between the atoms, as in an electride, count as an atom's unless the density has a maximum there.", "The values leave out spin–orbit coupling."], "values": {"mean_charges_e": {"Sr": 1.46, "Ca": 1.49, "Au": -0.73}, "mean_basin_volumes_Å3": {"Sr": 18.4, "Ca": 14.6, "Au": 28.2}}, "structure": {"cell": {"a": 8.197, "c": 3.794}, "sites": [["Sr", "2c", "1/3", "2/3", 0], ["Ca", "1a", 0, 0, 0], ["Au", "6k", 0.3316, 0, 0.5]], "relaxed_in": "r²SCAN", "starting_structure": "a calculated one from the Alexandria database"}, "ground_state": {"method": "r²SCAN", "program": "our DFT code", "energy_above_hull_meV_per_atom": 19, "magnetic_order": "none"}, "run_times": {"this_property": ["Our DFT code, r²SCAN single point with Bader charges (9 atoms, 468 k-points): 22 s on 4 vCPUs (AMD EPYC)."]}}